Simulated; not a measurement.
{"formula": "TaRhIr", "space_group": "P6_3/mmc", "property": "Mössbauer parameters", "of": {"nucleus": "193Ir"}, "method": {"name": "r²SCAN", "program": "dft", "known_error": "These runs use's own PAW data, which differ from the ground state's."}, "notes": ["Spin–orbit coupling is left out, which can move the gradients at and beside Ta and Ir. In our tests it moved some heavy elements' by next to nothing, and Bi's in Bi₂Se₃ by over half."], "structure": {"cell": {"a": 4.391, "c": 5.454}, "sites": [["Ta", "2c", "1/3", "2/3", 0.25], ["Rh", "2d", "1/3", "2/3", 0.75], ["Ir", "2a", 0, 0, 0]], "relaxed_in": "r²SCAN", "starting_structure": "a calculated one from the Alexandria database"}, "values": {"sites": {"Ir": {"isomer_shift_mm_per_s": 0.48, "quadrupole_splitting_mm_per_s": -2.2, "Vzz_1e21_V_per_m2": -14.3, "asymmetry": 0, "Vzz_axis": "along c (towards a neighbouring Ir)"}}}, "ground_state": {"method": "r²SCAN", "program": "dft", "energy_above_hull_meV_per_atom": 82, "magnetic_order": "none"}, "notes_on_the_results": {"notes": ["The parameters are for atoms at rest. Velocities are for the γ ray of 73 keV. The splitting has the sign of eQVzz, for the ground level's tabulated quadrupole moment Q of +751 mb (Stone, IAEA, INDC(NDS)-0833, 2021).", "By Löwdin's projections in the DFT code, Ir's d orbitals hold 7.93 electrons, and dxy + dx²−y² − (dxz + dyz)/2 − dz² is +0.01, with z along the axis of Vzz. These counts move charge from anions to cations, so they compare only between sites with like neighbours, and to about 0.03 electron. A positive imbalance makes Vzz more positive, but uneven p orbitals, which aren't counted, often outweigh it.", "The isomer shift is against Ir metal, from the density at the nucleus by a straight line that is fitted to the measured shifts of 7 sites. So few sites make the known error itself unsure, and five of them are complex ions, which we calculated in salts of our own choice."]}, "run_times": {"this_property": ["r²SCAN single point with electric field gradients (6 atoms, 5,415 k-points): 2.1 min on 4 vCPUs (Intel Xeon).", "r²SCAN single point with electric field gradients on a coarser k-mesh as a check (6 atoms, 2,700 k-points): 44 s on 4 vCPUs (Intel Xeon).", "r²SCAN single point (6 atoms, 1,089 k-points): 10 s on 4 vCPUs (Intel Xeon).", "Together these used 12 vCPU-minutes."]}}